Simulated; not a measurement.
{"formula": "Sc2FeAuC", "space_group": "P4/mmm", "property": "magnetic moments under pressure", "method": {"name": "r²SCAN, from cells of slightly less and more volume with the shape and atoms relaxed, at 0 K", "program": "dft", "known_error": "In our tests of r²SCAN on three strongly magnetic metals, the net moment's fall with pressure was within 12% of the measured one in two of them, but three times too small in YFe₂, and in 29 crystals whose d ln m/d ln V was 1 or more, another meta-GGA found no magnetic order in half, and typically differed by a factor of two in the rest."}, "notes": ["The values leave out spin–orbit coupling.", "The remaining notes are on the crystal's structure and ground state.", "r²SCAN can give a metal moments that are too large, or that the real one lacks, and can choose the wrong order."], "values": {"log_moment_slope_with_log_volume": 1.01, "hydrostatic_bulk_modulus_GPa": 129}, "structure": {"cell": {"a": 4.583, "c": 3.702}, "sites": [["Sc", "2e", 0, 0.5, 0.5], ["Fe", "1a", 0, 0, 0], ["Au", "1c", 0.5, 0.5, 0], ["C", "1b", 0, 0, 0.5]], "relaxed_in": "r²SCAN", "starting_structure": "a calculated one from the Open Quantum Materials Database"}, "ground_state": {"method": "r²SCAN", "program": "dft", "energy_above_hull_meV_per_atom": 0, "magnetic_order": "antiferromagnetic"}, "notes_on_the_results": {"notes": ["With 2% less and more volume (steps of 0.02 in ln V), and the shape and atoms relaxed, in the same magnetic order, the pressure changes by +2.68 and −2.46 GPa, which is a bulk modulus of 129 GPa. Each 1% of volume changes a by 0.37% and c by 0.26%.", "The integral of the spin density's size, which is 0.58 μB per atom, changes by −2.05% when squeezed and by +2.00% when stretched, so d ln m/d ln V is 1.01."]}, "run_times": {"this_property": ["r²SCAN relaxation in a fixed cell, 5 runs (10 atoms, 576 k-points, spin-polarised, 1 step): 13 to 17 s each on 16 vCPUs, summing to 73 s."]}}